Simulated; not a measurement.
{"material": "amorphous SiO₂/largely crystalline HfO₂ with an oxide layer of 75% Mg and 25% Sc", "family": "dipole layers between amorphous silica and largely crystalline hafnia", "design": {"dopant": "Mg", "codopant": "Sc", "share": 25}, "added_cations_1e14_per_cm2": {"Mg": 5.44, "Sc": 1.81}, "method": "Learned potentials made this structure. NEP89 quenched the two films, and PET-MAD relaxed them, and then, with every mass set to 25 u, melted the middle of the stack at 5000 K, held it at 3200 K for 4.5 ps, cooled it to 1400 K in 9 ps and then to 100 K, and relaxed it. r²SCAN at 500 eV (PAW, Γ point, dipole correction) then relaxed it for up to 12 steps, towards 0.12 eV/Å. Atoms tagged 0 stayed where the potentials put them, and those tagged 2 moved as one body. The undoped stacks' and crystalline oxides' values were calculated beforehand in the DFT code, with the same PAW files. A threshold shift is the vacuum step of a blank, which is the same stack with a layer of HfO₂, less this stack's.", "check_against_measurements": "This method missed its check: for six elements, differences between mean shifts were 0.32 V off, where 0.25 was allowed and predicting no change gives 0.44. That supports a large change's direction, and not its size. The other quantities are unchecked. Measured with Sc alone, in other stacks: −0.05 V for a whole film of its oxide, with fixed charge taken out (Adachi et al., ECS Transactions 11(4), 157, 2007).", "limits": "There is no silicon channel, gate metal or fixed charge, and the layer was put at the interface by hand. The potentials have no explicit long-range electrostatics. PET-MAD's energies favour large dipoles more than r²SCAN's do, so it probably exaggerates differences between layers. The slab's free faces can set its gap. The melt's height is fixed by an assumed volume for each oxide, which the added thickness mostly repeats.", "note": "This is one small glass. Its step scatters from glass to glass by 0.6 to 1.2 V, depending on the layer, so only the mean of many is a prediction. A state's shares are as the DFT code divides it among the atoms, and another division would give other shares.", "zero_of_the_shifts": "The blank only adds HfO₂ to HfO₂, which should shift nothing, yet its vacuum step lies 0.26 ± 0.05 V from that of the stack with no layer, for an unknown cause. So the zero of these shifts is unsure by about that much, and those from the blank were mostly more negative than the measured ones.", "threshold_shift_of_all_cells_V": {"mean": -0.385, "standard_error": 0.079, "cells": 128, "mean_from_the_stack_with_no_layer": -0.121}, "r2SCAN": {"vacuum_step_hafnia_less_silica_eV": -0.917, "slab_gap_eV": 4.506, "highest_filled_state_shares": {"O": 0.95, "Si": 0.0, "Hf": 0.05, "Mg": 0.0, "Sc": 0.0}, "lowest_empty_state_shares": {"O": 0.53, "Si": 0.06, "Hf": 0.21, "Mg": 0.16, "Sc": 0.04}, "threshold_shift_V": -1.011, "largest_force_left_eV_per_angstrom": 0.349, "dopants": {"Mg": {"effective_coordination_number": 3.81, "oxygen_bond_angstrom": 1.987, "share_of_its_oxygens_on_Si": 0.76, "share_of_its_oxygens_on_Hf": 0.43}, "Sc": {"effective_coordination_number": 5.7, "oxygen_bond_angstrom": 2.127, "share_of_its_oxygens_on_Si": 0.18, "share_of_its_oxygens_on_Hf": 0.82}}, "Si_O_Si_bridges": 41, "oxygens_on_one_Si": 14, "O_O_bonds": 0}, "structure_from_the_learned_potentials": {"cell_angstrom": [10.5, 10.5, 28.0], "elements": "O O O O Si O O Si Si Si O O Si O O O O Si Si O O O O O Si Si O Si O O O O O Si Si Si O Si Si Si Si O O O O O O Si O O O O O O O O O O Si Si Si O O Si O O Si O O O Si O O O O O Hf O O Hf O O O O Hf O O O O O O O Hf O Hf O Hf O O Hf O O Hf Hf Hf Hf O Hf Hf O O Hf O O Hf O O O O O O Hf Hf O Hf O O O O O Hf Hf Hf O O Hf O Hf O O Hf O O O Mg O Sc Mg O O O Sc O O Mg Mg O Mg O O Mg", "tags": "10110100000110001001000101100101011111111000110110010101111011101001000121111222212212211111221112221112111221121212212121112112121222221221122211111111111111111", "positions_angstrom": [[2.645, 6.732, 10.218], [8.428, 9.501, 7.559], [1.284, 2.502, 9.67], [9.086, 4.511, 12.359], [6.46, 1.243, 6.082], [6.153, 1.138, 11.894], [7.334, 5.438, 5.799], [0.918, 10.482, 6.596], [5.293, 10.36, 8.327], [8.407, 6.592, 6.258], [3.147, 2.494, 6.165], [6.776, 3.806, 11.59], [6.513, 10.313, 10.961], [2.041, 4.934, 6.135], [6.105, 4.55, 8.049], [6.341, 0.931, 7.675], [5.22, 10.284, 9.94], [0.314, 2.493, 8.409], [7.405, 8.448, 8.254], [2.131, 9.911, 10.303], [0.814, 1.424, 7.319], [8.409, 8.034, 5.427], [5.873, 8.886, 7.866], [4.908, 5.479, 10.063], [0.693, 5.272, 7.003], [3.694, 1.76, 13.608], [4.85, 2.854, 13.03], [3.574, 0.929, 6.21], [9.287, 2.164, 8.802], [4.832, 2.868, 10.186], [3.861, 0.274, 7.686], [3.163, 1.176, 12.1], [2.281, 0.068, 5.698], [0.814, 9.444, 9.418], [3.544, 7.72, 13.28], [10.397, 5.471, 12.558], [3.12, 4.525, 11.765], [1.08, 6.548, 9.829], [9.158, 1.145, 10.103], [7.557, 4.854, 12.576], [2.274, 10.258, 11.879], [7.872, 6.982, 7.75], [10.147, 10.115, 5.648], [5.003, 0.852, 5.412], [6.495, 9.111, 12.069], [0.365, 7.986, 9.943], [0.218, 3.897, 7.668], [5.696, 2.637, 11.625], [0.894, 0.079, 12.608], [9.927, 5.966, 6.232], [1.153, 6.205, 8.231], [4.466, 6.961, 12.035], [7.592, 0.254, 5.422], [3.142, 9.169, 12.676], [3.555, 4.084, 8.176], [7.695, 0.492, 10.099], [9.829, 6.918, 13.055], [7.215, 6.397, 12.175], [9.912, 0.719, 12.948], [6.264, 4.364, 6.417], [3.66, 5.862, 11.092], [10.156, 10.431, 9.828], [0.461, 5.592, 10.986], [4.898, 4.13, 9.089], [0.76, 4.599, 13.612], [6.743, 2.852, 5.967], [3.355, 4.049, 6.55], [9.488, 1.64, 11.633], [0.94, 9.397, 7.8], [4.732, 4.597, 5.862], [8.635, 9.6, 5.949], [7.353, 8.371, 9.852], [4.488, 9.788, 20.772], [0.402, 2.968, 16.674], [9.94, 1.512, 14.342], [3.085, 4.537, 18.891], [9.633, 4.595, 17.351], [7.257, 1.042, 22.532], [1.96, 9.786, 20.566], [0.717, 2.789, 22.154], [7.257, 8.044, 22.544], [8.336, 6.274, 16.971], [7.257, 4.537, 22.538], [4.814, 4.542, 22.581], [4.357, 1.02, 17.135], [4.814, 8.036, 22.583], [4.493, 2.791, 20.767], [3.064, 8.071, 18.915], [5.812, 1.057, 18.579], [8.344, 4.544, 18.931], [3.122, 6.305, 17.019], [4.586, 7.953, 14.514], [5.962, 2.789, 22.161], [9.736, 9.788, 20.775], [4.307, 4.607, 17.143], [2.416, 6.683, 13.54], [6.974, 2.794, 18.384], [4.815, 1.041, 22.583], [7.208, 6.297, 20.583], [5.961, 9.788, 22.164], [0.298, 6.307, 16.925], [5.656, 6.386, 16.787], [1.731, 9.809, 18.414], [0.712, 6.289, 22.157], [1.76, 2.823, 18.414], [6.95, 9.797, 18.387], [3.122, 9.836, 16.96], [3.374, 8.039, 21.052], [5.957, 6.29, 22.164], [0.567, 4.525, 18.742], [4.47, 4.807, 15.042], [8.621, 8.04, 21.066], [3.181, 2.808, 16.967], [7.207, 9.79, 20.579], [6.953, 6.335, 18.453], [4.491, 6.291, 20.764], [10.07, 4.543, 22.585], [8.374, 1.045, 18.845], [2.01, 8.042, 22.53], [8.364, 9.811, 16.934], [9.737, 6.292, 20.771], [1.73, 6.318, 18.459], [9.613, 1.019, 17.153], [3.105, 1.058, 18.867], [3.377, 4.54, 21.049], [5.84, 8.081, 18.646], [5.688, 2.755, 16.646], [1.964, 2.791, 20.566], [5.837, 4.547, 18.532], [2.011, 4.536, 22.523], [9.658, 8.05, 17.313], [3.379, 1.039, 21.049], [8.625, 4.541, 21.064], [10.07, 1.04, 22.584], [9.74, 2.793, 20.771], [0.716, 9.786, 22.156], [0.563, 8.063, 18.738], [8.628, 1.04, 21.061], [2.01, 1.037, 22.52], [0.311, 9.752, 16.864], [8.25, 8.129, 12.971], [1.961, 6.295, 20.57], [10.068, 8.037, 22.588], [7.213, 2.795, 20.577], [2.614, 2.829, 10.888], [8.42, 2.83, 16.961], [4.295, 8.087, 17.286], [0.672, 2.933, 14.69], [0.566, 1.117, 18.545], [7.226, 8.034, 14.606], [4.498, 0.833, 14.658], [5.972, 6.375, 14.876], [2.534, 2.686, 14.16], [5.639, 9.828, 16.697], [5.751, 9.561, 14.735], [5.798, 3.338, 14.794], [8.924, 9.952, 13.034], [2.754, 4.778, 13.824], [7.032, 4.688, 14.107], [8.367, 8.052, 18.897], [6.108, 7.354, 10.902]]}, "structure_after_r2SCAN": {"cell_angstrom": [10.5, 10.5, 28.0], "elements": "O O O O Si O O Si Si Si O O Si O O O O Si Si O O O O O Si Si O Si O O O O O Si Si Si O Si Si Si Si O O O O O O Si O O O O O O O O O O Si Si Si O O Si O O Si O O O Si O O O O O Hf O O Hf O O O O Hf O O O O O O O Hf O Hf O Hf O O Hf O O Hf Hf Hf Hf O Hf Hf O O Hf O O Hf O O O O O O Hf Hf O Hf O O O O O Hf Hf Hf O O Hf O Hf O O Hf O O O Mg O Sc Mg O O O Sc O O Mg Mg O Mg O O Mg", "tags": "10110100000110001001000101100101011111111000110110010101111011101001000121111222212212211111221112221112111221121212212121112112121222221221122211111111111111111", "positions_angstrom": [[2.646, 6.893, 10.104], [8.428, 9.501, 7.559], [1.199, 2.515, 9.723], [9.079, 4.654, 12.279], [6.46, 1.243, 6.082], [6.122, 1.244, 11.946], [7.334, 5.438, 5.799], [0.918, 10.482, 6.596], [5.293, 10.36, 8.327], [8.407, 6.592, 6.258], [3.147, 2.494, 6.165], [6.833, 3.866, 11.487], [6.436, 10.458, 10.982], [2.041, 4.934, 6.135], [6.105, 4.55, 8.049], [6.341, 0.931, 7.675], [5.193, 10.318, 9.936], [0.314, 2.493, 8.409], [7.405, 8.448, 8.254], [2.056, 9.946, 10.194], [0.814, 1.424, 7.319], [8.409, 8.034, 5.427], [5.873, 8.886, 7.866], [4.903, 5.534, 10.0], [0.693, 5.272, 7.003], [3.572, 1.963, 13.268], [4.784, 3.042, 12.848], [3.574, 0.929, 6.21], [9.287, 2.164, 8.802], [4.976, 2.854, 10.075], [3.861, 0.274, 7.686], [3.178, 1.324, 11.776], [2.281, 0.068, 5.698], [0.727, 9.452, 9.395], [3.547, 7.928, 13.077], [10.364, 5.644, 12.442], [3.051, 4.717, 11.652], [1.085, 6.61, 9.783], [9.121, 1.175, 10.08], [7.536, 4.97, 12.45], [2.285, 10.426, 11.706], [7.872, 6.982, 7.75], [10.147, 10.115, 5.648], [5.003, 0.852, 5.412], [6.424, 9.231, 12.043], [0.282, 7.991, 9.913], [0.218, 3.897, 7.668], [5.712, 2.74, 11.53], [0.952, 0.294, 12.533], [9.927, 5.966, 6.232], [1.153, 6.205, 8.231], [4.464, 7.116, 11.879], [7.592, 0.254, 5.422], [3.213, 9.39, 12.486], [3.555, 4.084, 8.176], [7.634, 0.585, 10.119], [9.823, 7.118, 12.804], [7.192, 6.5, 12.033], [9.928, 0.819, 12.847], [6.264, 4.364, 6.417], [3.649, 6.004, 10.967], [10.044, 10.396, 9.843], [0.508, 5.595, 10.908], [4.898, 4.13, 9.089], [0.696, 4.858, 13.562], [6.743, 2.852, 5.967], [3.355, 4.049, 6.55], [9.496, 1.765, 11.566], [0.94, 9.397, 7.8], [4.732, 4.597, 5.862], [8.635, 9.6, 5.949], [7.42, 8.382, 9.851], [3.948, 10.099, 20.234], [-0.194, 3.27, 16.267], [9.838, 1.667, 14.218], [2.531, 4.816, 18.381], [9.029, 4.863, 16.805], [6.717, 1.353, 21.994], [1.419, 10.097, 20.028], [0.177, 3.099, 21.617], [6.716, 8.355, 22.006], [7.483, 6.32, 16.326], [6.716, 4.848, 22.0], [4.273, 4.853, 22.043], [3.845, 1.287, 16.669], [4.273, 8.347, 22.045], [3.952, 3.101, 20.229], [2.505, 8.343, 18.358], [5.272, 1.311, 18.157], [7.82, 4.822, 18.406], [2.468, 6.493, 16.429], [4.588, 8.165, 14.297], [5.422, 3.1, 21.623], [9.195, 10.099, 20.237], [3.792, 4.889, 16.698], [2.336, 6.973, 13.282], [6.447, 3.044, 17.918], [4.274, 1.352, 22.045], [6.668, 6.608, 20.045], [5.42, 10.099, 21.626], [-0.451, 6.631, 16.37], [4.983, 6.694, 16.467], [1.189, 10.111, 17.868], [0.171, 6.6, 21.619], [1.206, 3.14, 17.907], [6.433, 10.105, 17.903], [2.571, 10.135, 16.43], [2.833, 8.35, 20.514], [5.416, 6.6, 21.626], [0.01, 4.867, 18.184], [4.331, 5.015, 14.693], [8.081, 8.351, 20.528], [2.537, 3.104, 16.349], [6.666, 10.101, 20.041], [6.339, 6.623, 18.001], [3.95, 6.602, 20.226], [9.529, 4.853, 22.048], [7.855, 1.377, 18.308], [1.47, 8.353, 21.992], [7.78, 10.212, 16.33], [9.196, 6.603, 20.233], [1.128, 6.628, 17.89], [9.117, 1.353, 16.538], [2.562, 1.386, 18.341], [2.836, 4.851, 20.511], [5.294, 8.406, 18.221], [5.088, 2.997, 16.326], [1.423, 3.102, 20.028], [5.291, 4.813, 18.105], [1.47, 4.847, 21.985], [9.095, 8.448, 16.67], [2.838, 1.35, 20.512], [8.084, 4.852, 20.526], [9.53, 1.351, 22.046], [9.199, 3.103, 20.234], [0.175, 10.097, 21.618], [0.003, 8.395, 18.118], [8.087, 1.351, 20.523], [1.47, 1.348, 21.982], [-0.236, 10.069, 16.291], [8.219, 8.263, 12.728], [1.42, 6.606, 20.032], [9.527, 8.348, 22.05], [6.672, 3.106, 20.039], [2.042, 3.096, 11.258], [7.778, 3.117, 16.338], [3.789, 8.395, 16.766], [0.602, 3.147, 14.502], [0.041, 1.401, 17.984], [7.335, 8.212, 14.457], [4.198, 1.068, 14.42], [6.05, 6.557, 14.809], [2.289, 2.886, 13.492], [5.124, 10.078, 16.3], [5.754, 9.749, 14.447], [5.68, 3.562, 14.602], [8.966, 10.048, 12.887], [2.658, 5.099, 13.625], [6.995, 4.83, 13.964], [7.833, 8.328, 18.267], [6.061, 7.395, 10.75]]}, "run_times": ["melt and quench of 2 cells with the learned potential PET-MAD, 64 runs (161 atoms): 1,972 to 5,791 s each on 4 vCPUs (AMD EPYC, Intel Xeon).", "r²SCAN relaxation, 128 runs (161 atoms): 85 to 767 s each on 16 vCPUs (AMD EPYC, Intel Xeon).", "HSE06 single point, 4 runs (161 atoms): 411 to 1,130 s each on 16 vCPUs (AMD EPYC, Intel Xeon)."]}